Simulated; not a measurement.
{"formula": "SmBO3", "space_group": "P-1", "property": "second-order optical susceptibility", "method": {"name": "the symmetry of the structure as r²SCAN relaxed it, within 0.03 Å", "program": "our DFT code", "known_error": "It is exact for that structure, but the relaxation can lose a weak distortion, and can't find one that the starting structure's symmetry forbids."}, "notes": ["The remaining notes are on the crystal's structure and ground state.", "A measured crystal that otherwise matches it is reported with a distortion to a lower symmetry, which the calculated one lacks.", "A real form can lie above another if it is made at high pressure or temperature. DFT can also misrank two forms, as r²SCAN puts rutile above anatase, and hcp Co above bcc.", "Sm is calculated as trivalent, with its 4f electrons held in the core, so their moment and levels are left out. Its PAW file is pslibrary's, regenerated with an added f projector that was set by agreement with VASP.", "The gap in r²SCAN is usually too narrow, but the 4f levels that are left out, above all Pr's and Tb's, can really lie inside a wide gap, and make the real one narrower still."], "caution": "The crystal's structure or ground state is in some doubt; see the notes after the results.", "structure": {"cell": {"a": 6.234, "b": 6.488, "c": 6.492, "alpha": 93.09, "beta": 107.91, "gamma": 107.44}, "sites": [["Sm", "2i", 0.0589, 0.3455, 0.271], ["Sm", "2i", 0.4377, 0.2178, 0.8133], ["B", "2i", 0.0228, 0.7861, 0.2405], ["B", "2i", 0.4905, 0.2712, 0.2763], ["O", "2i", 0.0305, 0.0262, 0.7706], ["O", "2i", 0.0891, 0.3636, 0.6464], ["O", "2i", 0.1499, 0.7169, 0.1282], ["O", "2i", 0.3752, 0.3845, 0.1279], ["O", "2i", 0.3781, 0.8343, 0.7971], ["O", "2i", 0.4539, 0.2661, 0.4707]], "relaxed_in": "r²SCAN", "starting_structure": "a measured one from the Crystallography Open Database"}, "values": {"powder_d_pm_per_V": 0.0, "largest_d_with_pump_and_harmonic_polarised_alike_pm_per_V": 0.0}, "ground_state": {"method": "r²SCAN", "program": "our DFT code", "energy_above_hull_meV_per_atom": 10, "magnetic_order_without_4f_moments": "none"}, "notes_on_the_results": {"notes": ["It is zero, since the crystal has an inversion centre.", "The remaining notes are on the crystal's structure and ground state.", "The crystal's relaxation began in space group P1 with 20 atoms in the primitive cell, and ended within 0.03 Å of the higher symmetry of space group P-1.", "The crystal lies 10 meV per atom above another structure of this formula, one built by analogy with a form of GdBO₃, in space group C2/c."]}}